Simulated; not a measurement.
{"formula": "LaBiO2Se", "space_group": "P2_1/m", "property": "electronic permittivity and Born charges", "method": {"name": "HSE06 perturbation theory, with the ions held, on the structure from r²SCAN", "program": "dft", "known_error": "In our tests of HSE06 on 19 crystals without moments, the electronic permittivity was typically 2% from the measured one, and at worst 35% too low."}, "notes": ["The indices and the reflectance, at normal incidence, hold well below the gap and above the vibrations, and the polarisability is by Clausius and Mossotti's relation. A single permittivity is a mean over directions, and the single index and the reflectance follow from the mean electronic permittivity. The principal indices are listed lowest first, and the birefringence is their spread.", "Tensors have x along a and y in the plane of a and b, and a Born tensor is that of the atom at its site's listed position, with a row for each direction of the field. An element's sites are numbered in the structure's order.", "The structure's stability wasn't tested in HSE06.", "The values leave out spin–orbit coupling.", "The remaining notes are on the crystal's structure and ground state.", "Without spin–orbit coupling, the gap in r²SCAN of a compound of Pb, Bi or Po can be far wider than the real one, as it is in PbTe and Bi₂Te₃.", "With spin–orbit coupling a gap in r²SCAN is usually too narrow, so it needn't be nearer the real one than the gap without."], "caution": "Some of these results are doubtful; see the notes after them.", "structure": {"cell": {"a": 6.844, "b": 4.105, "c": 7.88, "beta": 106.61}, "sites": [["La", "2e", 0.1889, 0.25, 0.4151], ["Bi", "2e", 0.1869, 0.25, 0.9308], ["O", "2e", 0.0071, 0.25, 0.6341], ["O", "2e", 0.9786, 0.25, 0.1107], ["Se", "2e", 0.5573, 0.25, 0.753]], "relaxed_in": "r²SCAN", "starting_structure": "a calculated one from the Alexandria database"}, "values": {"electronic_permittivity": 6.17, "refractive_index": 2.48, "principal_refractive_indices": [2.459, 2.462, 2.53], "birefringence": 0.071, "reflectance_below_the_gap": 0.181, "electronic_polarisability_Å3_per_formula_unit": 16.0, "electronic_permittivity_tensor": [[6.06, 0, 0.01], [0, 6.05, 0], [0.01, 0, 6.4]], "born_charges_e": [{"site": "La", "mean": 4.27, "tensor": [[4.01, 0, -0.09], [0, 3.91, 0], [-0.22, 0, 4.87]]}, {"site": "Bi", "mean": 4.86, "tensor": [[4.9, 0, -0.01], [0, 5.01, 0], [0.19, 0, 4.66]]}, {"site": "O1", "mean": -3.14, "tensor": [[-3.04, 0, -0.02], [0, -2.6, 0], [0.22, 0, -3.79]]}, {"site": "O2", "mean": -3.26, "tensor": [[-3.24, 0, 0.14], [0, -3.89, 0], [-0.17, 0, -2.64]]}, {"site": "Se", "mean": -2.72, "tensor": [[-2.64, 0, -0.02], [0, -2.44, 0], [-0.02, 0, -3.09]]}]}, "ground_state": {"method": "r²SCAN", "program": "dft", "energy_above_hull_meV_per_atom": 48, "magnetic_order": "none"}, "notes_on_the_results": {"notes": ["Those differ slightly, which adds to the error of any difference between the runs, and can by itself fail a check.", "The field's k-mesh was a little too coarse. So HSE06's response is corrected by two thirds of the change that r²SCAN shows from that mesh to a converged one, since HSE06's electronic permittivity changed by about that share in our tests. Uncorrected, the mean electronic permittivity is 6.05.", "The remaining notes are on the crystal's structure and ground state.", "The crystal lies 48 meV per atom above another structure of this formula, one from our own calculations in space group Cmcm."]}, "run_times": {"this_property": ["HSE06 single point (10 atoms, 24 k-points): 13 s on 16 vCPUs (Intel Xeon).", "HSE06 DFPT permittivity and Born charges with their ground state (10 atoms, 24 k-points): 6.9 min on 16 vCPUs (Intel Xeon).", "r²SCAN DFPT permittivity and Born charges with their ground state (10 atoms, 24 k-points): 43 s on 16 vCPUs (Intel Xeon).", "r²SCAN DFPT permittivity and Born charges with their ground state (10 atoms, 72 k-points, further k-points of its own for the field's response): 33 s on 16 vCPUs (AMD EPYC).", "Together these used 2.2 vCPU-hours."]}}